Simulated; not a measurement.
{"formula": "EuAl2Se2S2", "space_group": "Cccm", "property": "electric field gradients and quadrupole couplings", "method": {"name": "r²SCAN+rVV10", "program": "dft", "known_error": "In our tests on 74 crystals, none a known magnet or with a U, 83 quadrupole couplings lay typically 10% from the measured ones, but small ones can be far off, and in four salts with nearly degenerate d orbitals Fe's Mössbauer splittings were mostly 1.6 to 3 times too large."}, "notes": ["The gradients are for atoms at rest. Vzz is the tensor's principal value of largest size. A coupling is the size of eQVzz/h, for the isotope's tabulated quadrupole moment Q (Stone, IAEA, INDC(NDS)-0833, 2021).", "Spin–orbit coupling is left out, which can move the gradients at and beside Eu. In our tests it moved some heavy elements' by next to nothing, and Bi's in Bi₂Se₃ by over half.", "We haven't compared a gradient at Eu with measurement, so the known error doesn't cover it.", "The gradients are those of the magnetic state, whose order, uneven filling of the orbitals or slight distortion can give a site a gradient or an asymmetry that the structure's symmetry forbids. Where it makes a site's atoms differ, the largest is given. An NQR line leaves out the hyperfine field of that order, which would split it.", "The remaining notes are on the crystal's structure and ground state.", "r²SCAN can make the volume of a compound of divalent Eu 5% too small.", "r²SCAN puts europium's filled 4f states too high, so the real gap may be much wider than r²SCAN's.", "r²SCAN+rVV10 can choose the wrong magnetic order, or give one to a crystal that really has none."], "caution": "The crystal's structure or ground state is in some doubt; see the notes after the results.", "values": {"sites": {"Eu": {"Vzz_1e21_V_per_m2": 6.57, "asymmetry": 0.28, "isotope": "151Eu", "quadrupole_coupling_size_MHz": 143, "highest_NQR_line_MHz": 42.4}, "Al": {"Vzz_1e21_V_per_m2": -1.18, "asymmetry": 0.27, "Vzz_axis": "at 26° to its shortest bond (to S)", "isotope": "27Al", "quadrupole_coupling_size_MHz": 4.18, "highest_NQR_line_MHz": 1.24}, "Se": {"Vzz_1e21_V_per_m2": -11.5, "asymmetry": 0.65}, "S": {"Vzz_1e21_V_per_m2": -4.64, "asymmetry": 0.73, "isotope": "33S", "quadrupole_coupling_size_MHz": 7.79, "highest_NQR_line_MHz": 4.23}}}, "structure": {"cell": {"a": 6.085, "b": 10.509, "c": 10.647}, "sites": [["Eu", "4a", 0, 0, 0.25], ["Al", "8l", 0.0076, 0.2621, 0], ["Se", "8k", 0.25, 0.25, 0.3303], ["S", "8l", 0.2302, 0.0871, 0]], "relaxed_in": "r²SCAN+rVV10", "starting_structure": "a calculated one, made by putting other elements into a structure from the Materials Project or the Crystallography Open Database and relaxing it with the learned potential PET-OMat"}, "ground_state": {"method": "r²SCAN+rVV10", "program": "dft", "energy_above_hull_meV_per_atom": 6, "magnetic_order": "ferromagnetic", "kind_of_order_is_decided_in_this_method": false}, "notes_on_the_results": {"notes": ["By Löwdin's projections, Al's p orbital along the axis of Vzz holds 0.54 electrons, and the two across it 0.54 each on average. These counts move charge from anions to cations, so they compare only between sites with like neighbours, and to about 0.03 electron. In our tests an imbalance of under 0.2 electron followed the gradient poorly.", "The remaining notes are on the crystal's structure and ground state.", "The magnetic order is undecided, since the lowest states are too close to rank with confidence.", "The gap depends on the order: in r²SCAN+rVV10 and on the same k-points, another state, with opposed spins and no net moment, has a gap that is 0.19 eV wider."]}, "run_times": {"this_property": ["r²SCAN+rVV10 single point with electric field gradients (14 atoms, 120 k-points, spin-polarised): 31 s on 16 vCPUs (Intel Xeon).", "r²SCAN+rVV10 single point (14 atoms, 120 k-points, spin-polarised): 30 s on 16 vCPUs (Intel Xeon).", "Together these used 16 vCPU-minutes."]}}